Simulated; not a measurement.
{"formula": "KLuNiO3", "space_group": "Cmcm", "property": "magnetic ground state among collinear orders", "method": {"name": "r²SCAN+U (U = 2.4 eV on Ni)", "program": "dft", "known_error": "On oxides and halides with a U in our tests, it told rightly whether a magnet has a net moment or is an antiferromagnet in 158 of 184, missed measured ordered moments by 0.3 μB on average, and gave an order to 10 of 11 that really have none. Its competing phases and elements may have used any of our builds. Put on one zero, their energies agreed within 0.13 meV per atom in nine of ten, but about one magnetic run in fifty ended in another state."}, "notes": ["The moments are spins alone, and a site's is that within a sphere whose radius is about 0.4 of its atom's shortest bond.", "A label such as O2 counts that element's sites, in the structure's order.", "In our tests on oxides of divalent Mn or Ni, the gap in r²SCAN with a U was mostly too narrow, by up to 1.8 eV."], "caution": "Some of these results are doubtful; see the notes after them.", "values": {"magnetic_order": "antiferromagnetic", "kind_of_order_is_decided_in_this_method": true, "net_moment_μB_per_formula_unit": 0.0, "site_moments_μB": {"Ni": [1.55, -1.55], "O2": [0.06, -0.06]}, "list_of_orders": [{"order": "the ground state's order (spins opposed in all of the Ni–Ni pairs at 3.40 Å, all at 4.76 Å and half at 6.46 Å)", "energy_meV_per_magnetic_atom": -12.6}, {"order": "spins opposed in all of the Ni–Ni pairs at 3.40 Å, half at 4.76 Å and half at 6.46 Å", "energy_meV_per_magnetic_atom": -12.2}, {"order": "spins opposed in all of the Ni–Ni pairs at 3.40 Å, none at 4.76 Å and half at 6.46 Å", "energy_meV_per_magnetic_atom": -11.8}, {"order": "parallel spins", "energy_meV_per_magnetic_atom": 0}]}, "structure": {"cell": {"a": 3.401, "b": 12.431, "c": 8.915}, "sites": [["K", "4c", 0, 0.293, 0.25], ["Lu", "4a", 0, 0, 0], ["Ni", "4c", 0, 0.5662, 0.25], ["O", "4c", 0, 0.9741, 0.25], ["O", "8f", 0, 0.3889, 0.5455]], "relaxed_in": "r²SCAN+U (U = 2.4 eV on Ni)", "starting_structure": "a calculated one from the Open Quantum Materials Database"}, "ground_state": {"method": "r²SCAN+U", "program": "dft", "energy_above_hull_meV_per_atom": 186}, "notes_on_the_results": {"notes": ["By their coarse meshes of k-points, the list's energies can be several meV off.", "Spins are opposed in all of the Ni–Ni pairs at 3.40 Å and in all at 4.75 Å. The spins form alternating (112) layers, 2.6 Å apart.", "This is the lowest state found from ten collinear starts. The list's distances and energies, per Ni, are from rougher runs with fewer k-points, on the structure relaxed from parallel spins. With the two compared states relaxed and with the full k-points, this state lies 13.7 meV per Ni below parallel spins. The list leaves out further states, from +0.1 up.", "The electrons with a U may settle in several states, and this is the lowest that a search found in this cell."]}}